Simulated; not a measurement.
{"formula": "MnPt3", "space_group": "I4/mmm", "property": "relaxed structure and formation energy", "method": {"name": "r²SCAN", "program": "our DFT code", "known_error": "On magnetic metals in our tests, it missed measured formation enthalpies by 0.08 eV per atom and volumes by 2% on average. Its competing phases and elements may have used one too. Put on one zero, their energies agreed within 0.13 meV per atom in nine of ten, but about one magnetic run in fifty ended in another state."}, "notes": ["A learned potential took the relaxation's first steps, and DFT finished it. No distortion of lower symmetry was looked for, except any that an order of spins or orbitals brings, so the crystal may be unstable against one.", "The values with spin–orbit coupling rest on a further run, with no atom moved and the spins started along c. All the others leave it out. In our tests on six compounds, our DFT code and VASP differed by 0.01 eV per atom on average in the coupling's effect on the formation energy.", "The hull is built from a list of measured and predicted phases of these elements, in the same method. Most of those were relaxed by a learned potential and then loosely by DFT, which in a few left the potential's cell as it was.", "In our tests the cohesive energies of 22 transition metals missed by 0.4 eV per atom on average, and a compound carries its elements' errors in proportion.", "The states at the Fermi level are averaged over about 0.1 eV.", "A label such as Pt1 counts that element's sites, in the structure's order.", "The formation energy is relative to antiferromagnetic δ-Mn (lower in r²SCAN than its usual form) and fcc Pt.", "r²SCAN can give a metal moments that are too large, or that the real one lacks, and can choose the wrong order."], "values": {"formation_energy_eV_per_atom": -0.492, "energy_above_hull_meV_per_atom": 22, "cohesive_energy_eV_per_atom": 5.56, "band_gap_eV": 0.0, "states_at_fermi_level_per_eV_per_atom": 0.63, "unenhanced_sommerfeld_coefficient_mJ_per_K2_per_mol_of_atoms": 1.48, "density_g_per_cm3": 17.7, "volume_Å3_per_atom": 15.01, "magnetic_order": "antiferromagnetic", "kind_of_order_is_decided_in_this_method": true, "net_moment_μB_per_formula_unit": 0.0, "formation_energy_with_spin_orbit_eV_per_atom": -0.472, "band_gap_with_spin_orbit_eV": 0.0, "states_at_fermi_level_with_spin_orbit_per_eV_per_atom": 0.65, "dimensions_of_bonding": 3, "is_polar": false, "nearest_neighbours_Å": {"Pt–Pt": 2.76, "Mn–Pt": 2.77}, "neighbours": {"Mn": "12 Pt at 2.77 Å [cuboctahedron]", "Pt1": "8 Pt (4 at 2.76 and 4 at 2.77 Å) and 4 Mn at 2.77 Å [cuboctahedron]", "Pt2": "4 Mn at 2.77 Å and 8 Pt (4 at 2.77 and 4 at 2.78 Å) [cuboctahedron]", "Pt3": "8 Pt (4 at 2.76 and 4 at 2.78 Å) and 4 Mn at 2.77 Å [cuboctahedron]"}, "shortest_distances_of_other_pairs_Å": {"Mn–Mn": 3.92}, "lowest_mixture_of_other_formulas": [{"formula": "Mn3Pt7", "space_group": "C2/m", "share_of_atoms": 0.625, "formation_energy_eV_per_atom": -0.544, "structure_is_from": "Alexandria"}, {"formula": "MnPt5", "space_group": "Cmmm", "share_of_atoms": 0.375, "formation_energy_eV_per_atom": -0.357, "structure_is_from": "Alexandria"}], "energy_above_that_mixture_meV_per_atom": -18}, "measured": ["Measured on MnPt3 (Cu3Au type, Pm-3m): saturation moment per atom 1.01 μB (0 K, ordered state).", "Measured on MnPt3 (Cu3Au type, Pm-3m): saturation moment per atom 1.03 μB (77 K).", "Measured on MnPt3 (Pm-3m): volume 14.80 Å³/atom (diffraction)."], "structure": {"cell": {"a": 3.916, "c": 15.664}, "sites": [["Mn", "4e", 0, 0, 0.1251], ["Pt", "4c", 0, 0.5, 0], ["Pt", "4d", 0, 0.5, 0.25], ["Pt", "4e", 0, 0, 0.3758]], "relaxed_in": "r²SCAN", "before_relaxation": {"source": "a calculated one from the Alexandria database", "space_group": "I4/mmm", "cell": {"a": 3.933, "c": 15.741}, "sites": [["Mn", "4e", 0, 0, 0.1263], ["Pt", "4c", 0, 0.5, 0], ["Pt", "4d", 0, 0.5, 0.25], ["Pt", "4e", 0, 0, 0.3767]]}}, "notes_on_the_results": {"notes": ["The crystal lies 22 meV per atom above another structure of this formula, a measured one (COD 1523341) in space group Pm-3m. That structure has a formation energy of −0.515 eV per atom and 14.9 Å³ per atom, and is listed with 4 atoms in its primitive cell. On its own mesh of k-points, that structure's gap is zero in r²SCAN.", "The relaxed crystal is itself among the listed phases, one built by analogy with a form of MnPd₃."]}, "run_times": {"relaxation_and_ground_state": ["The learned potential PET-OMat, first guess at the structure, which DFT may not use (8 atoms): 13 s on 4 vCPUs (AMD EPYC).", "Our DFT code, r²SCAN single point, 8 runs (spin-polarised): from 8 s (8 atoms, 64 k-points) to 38 s (8 atoms, 800 k-points) on 4 vCPUs (AMD EPYC), summing to 2.9 min.", "Our DFT code, r²SCAN single point, 5 runs (16 atoms, spin-polarised): from 10 s (200 k-points, light settings) to 26 s (288 k-points, light settings) on 16 vCPUs (AMD EPYC), summing to 92 s.", "Our DFT code, r²SCAN relaxation, 2 runs (spin-polarised): 12 s (8 atoms, 400 k-points, 5 steps) and 21 s (16 atoms, 196 k-points, 4 steps) on 16 vCPUs (AMD EPYC).", "Our DFT code, r²SCAN single point with band energies (16 atoms, 392 k-points, bands at 111 k-points, spin-polarised): 35 s on 16 vCPUs (AMD EPYC).", "Our DFT code, r²SCAN single point with density of states (16 atoms, 98 k-points, 784-point k-mesh for the density of states, spin-polarised): 25 s on 16 vCPUs (AMD EPYC).", "Our DFT code, r²SCAN+SOC single point with density of states (16 atoms, 98 k-points, 784-point k-mesh for the density of states): 6.0 min on 16 vCPUs (AMD EPYC).", "Together these used 2.6 vCPU-hours."]}}